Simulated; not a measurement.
{"formula": "Ti3In", "space_group": "P6_3/mmc", "property": "Bader charges", "method": {"name": "r²SCAN, with Bader's analysis of the density", "program": "our DFT code", "known_error": "In our tests on over 100 crystals, our DFT code's and VASP's mean charges of an element differed by 0.01 e in the median, and by about 0.3 e at most, in perchlorates, where our DFT code's match a calculation with all the electrons."}, "notes": ["A Bader charge is not an oxidation state: in a salt it's usually smaller, and in an alloy it also counts how the atoms share the space.", "Our own script averages the atoms' charges, and gives any maximum of the density on a bond between two like atoms of a non-metal or metalloid to those atoms.", "Electrons between the atoms, as in an electride, count as an atom's unless the density has a maximum there.", "The remaining notes are on the crystal's structure and ground state.", "A real form can lie above another if it is made at high pressure or temperature. DFT can also misrank two forms, as r²SCAN puts rutile above anatase, and hcp Co above bcc."], "caution": "The crystal's structure or ground state is in some doubt; see the notes after the results.", "values": {"mean_charges_e": {"Ti": 0.51, "In": -1.53}, "mean_basin_volumes_Å3": {"Ti": 15.2, "In": 26.5}}, "structure": {"cell": {"a": 5.9, "c": 4.771}, "sites": [["Ti", "6h", 0.8345, 0.669, 0.25], ["In", "2c", "1/3", "2/3", 0.25]], "relaxed_in": "r²SCAN", "starting_structure": "a calculated one from the Materials Project"}, "ground_state": {"method": "r²SCAN", "program": "our DFT code", "energy_above_hull_meV_per_atom": 20, "magnetic_order": "none"}, "notes_on_the_results": {"notes": ["The remaining notes are on the crystal's structure and ground state.", "The crystal lies 20 meV per atom above another structure of this formula, one from the Materials Project in space group I4/mmm."]}, "run_times": {"this_property": ["Our DFT code, r²SCAN single point with Bader charges (8 atoms, 891 k-points): 28 s on 4 vCPUs (AMD EPYC)."]}}